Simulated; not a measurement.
{"property": "XPS core-level shifts at a defect", "host": "4H-SiC", "formula": "SiC", "space_group": "P6_3mc", "defect": "Cl on a site of C next to Sc on a site of Si", "symbol": "Cl_C–Sc_Si(+2)", "charge": 2, "series": ["Core-level shifts of Cl in 4H-SiC", "Core-level shifts of Sc in 4H-SiC", "Core-level shifts of the host's atoms around a guest on a site of C next to Sc on a site of Si in 4H-SiC"], "method": "Every value is calculated by DFT, and not measured, in the plane-wave PAW program VASP 6.6.1. The cell has 160 sites, on a lattice from r²SCAN in our DFT code, with one mean-value k-point, a cutoff of 410 eV and the PAW files C, Cl_GW, Sc_sv and Si_GW. The start is the lowest state of this charge in an earlier search of many sites, shapes and spins, in r²SCAN and HSE06. Its relaxation is in the meta-GGA r²SCAN, as a closed shell. That state's bonds, charges and core levels are used to choose at most three atoms, within 5.5 Å of the defect. On that structure, r²SCAN, the screened hybrid HSE06 and the GGA PBEsol give each one's binding energy as the difference of two total energies (ΔSCF), without and with a whole core hole. Its electron leaves the cell, the valence electrons relax, and the atoms and the other core electrons are held. The hole has no spin, and there is no spin–orbit coupling. Such an energy holds a constant of the PAW file, so only its shift is given, from a reference in the same supercell. Our own code aligns each cell with the perfect one by its far atoms' core levels, and takes out the potential of a charged defect's images, as Kumagai and Oba's point charges (Phys. Rev. B 89, 195205) in the crystal's calculated static permittivity. Bader charges are from critic2, with the smooth valence density summed in the whole density's basins, so they can differ from all-electron ones. The warm-ups start from neutral atoms' density, which in a charged cell draws a harmless warning from VASP's mixer (BRMIX).", "definitions": "A positive shift is to a higher binding energy. It's that between two peaks of one sample, with one Fermi level, in the limit of few defects. A defect that moves the Fermi level also moves all the peaks together, which isn't counted. A charged defect's own potential is counted, with no screening by free carriers or by a nearby defect of the other sign. The initial-state part is from the Kohn–Sham core level in the ground state, and the screening part is the rest, which is negative where the electrons screen the hole better than at the reference. The final state is the one that an SCF with a closed shell reached, and there are no satellites, widths or intensities. Few atoms lie beside a dilute defect, so a shift doesn't show that its peak could be seen. A small v is a vacancy.", "lab_check": "This method missed its lab check, whose mark was a mean miss of 25%. On 36 shifts of a host's atom with one or two known bonds changed, r²SCAN's mean miss was 0.63 eV, or 56% of the measured shifts' mean size (59% in HSE06 and 52% in PBEsol). Of the 34 that were measured at 0.3 eV or more, it gave 33 the right sign and 1 almost no shift, but it gave the smaller shift of Si–H in silicon the wrong sign. All are lines of O, C, Si, Ge or As, so no metal's line was checked, and none was measured at a lone defect in a bulk crystal. They are of the same bond at a surface, at an interface or in a film, where its strain, screening and charge differ. Our shift was too large in 13 of the 14 where our defect was charged (mostly O–H), and too small in 15 of the 22 where it was neutral. On 6 shifts between two forms of a guest, mostly in heavily doped or implanted samples, r²SCAN's mean miss was 2.55 eV (89%), with every sign right. Most of that miss is from two shifts in SiO₂ between forms of opposite charge, which it made about 2.5 times too large.", "known_error": "In our tests in r²SCAN, a cell about twice as large moved 35 shifts at 16 charged defects by a mean 0.02 eV (1.5% of their mean size) and at most 0.08, and 12 shifts at 6 neutral ones by a mean 0.04 eV (6%) and at most 0.15, at a deep defect in silicon. A cutoff of 600 eV with harder PAW files for the light elements moved 20 shifts by a mean 0.01 eV (0.7%). Like atoms' core levels in the perfect cells differ by up to 0.04 eV, and mostly by under 0.01, so a shift of under 0.1 eV means little. Searching 61 defects again, with three times the random moves, found a lower state at 7 of their 183 stable charges (4%).", "lines": [{"line": "Cl 2p", "atom": "Cl1", "which": "the defect's own Cl", "neighbours_in_r²SCAN": "3 Si at 2.28 Å and 1 Sc at 2.49 Å", "Bader_charge_in_r²SCAN_e": -0.9, "against": "the line of Cl_C(+3) in the same crystal", "shift_eV": {"r²SCAN": -0.41, "HSE06": -0.39, "PBEsol": -0.41}, "agreement_between_methods": "The three methods agree on the sign. They span 0.02 eV, or 5% of their mean size.", "parts_in_r²SCAN_eV": {"initial_state": -0.5, "screening": 0.09}, "alignment_and_images_included_in_r²SCAN_eV": -0.35, "reference_sites_in_r²SCAN": [{"neighbours": "4 Si at 2.28 to 2.38 Å", "Bader_charge_e": -0.92}]}, {"line": "Sc 2p", "atom": "Sc2", "which": "the defect's own Sc", "neighbours_in_r²SCAN": "4 C at 2.06 to 2.33 Å, 1 Cl at 2.49 Å and 3 Si at 2.66 to 2.67 Å", "Bader_charge_in_r²SCAN_e": 1.66, "against": "the line of Sc_Si(-1) in the same crystal", "shift_eV": {"r²SCAN": 1.05, "HSE06": 1.07, "PBEsol": 0.99}, "agreement_between_methods": "The three methods agree on the sign. They span 0.08 eV, or 8% of their mean size.", "parts_in_r²SCAN_eV": {"initial_state": 1.09, "screening": -0.04}, "alignment_and_images_included_in_r²SCAN_eV": 1.04, "reference_sites_in_r²SCAN": [{"neighbours": "4 C at 2.11 to 2.14 Å", "Bader_charge_e": 1.7}]}, {"line": "C 1s", "atom": "C4", "which": "the C whose bonds the defect changes most, or one of several such, which is on or near a site of its own, 2.1 Å from the nearest part of the defect", "neighbours_in_r²SCAN": "3 Si at 1.82 to 1.86 Å and 1 Sc at 2.06 Å", "Bader_charge_in_r²SCAN_e": -2.6, "against": "the line of C on the same kind of site in the perfect crystal", "shift_eV": {"r²SCAN": -0.36, "HSE06": -0.37, "PBEsol": -0.3}, "shift_from_the_mean_line_of_all_its_sites_eV": {"r²SCAN": -0.38, "HSE06": -0.4, "PBEsol": -0.32}, "agreement_between_methods": "The three methods agree on the sign. They span 0.07 eV, or 20% of their mean size.", "parts_in_r²SCAN_eV": {"initial_state": -0.27, "screening": -0.09}, "alignment_and_images_included_in_r²SCAN_eV": 0.7, "reference_sites_in_r²SCAN": [{"is_this_atom's": true, "share": 0.5, "neighbours": "4 Si at 1.88 to 1.90 Å", "Bader_charge_e": -2.73, "shift_from_the_mean_eV": -0.03}, {"share": 0.5, "neighbours": "4 Si at 1.89 Å", "Bader_charge_e": -2.73, "shift_from_the_mean_eV": 0.03}]}], "structure_in_r²SCAN": {"shape": "One Cl lies on a 4-fold site of C, with 3 Si at 2.28 Å and 1 Sc at 2.49 Å. One Sc lies 0.69 Å from a 4-fold site of Si, with 4 C at 2.06 to 2.33 Å, 1 Cl at 2.49 Å and 3 Si at 2.66 to 2.67 Å. Those two atoms are 2.49 Å apart. The site of C that holds Cl is of kind 2 of 2, which has 4 Si at 1.89 Å in the perfect crystal. The site of Si that holds Sc is of kind 1 of 2, which has 4 C at 1.88 to 1.89 Å in the perfect crystal.", "largest_force_eV_per_Å": 0.02, "triplet_above_the_closed_shell_at_this_structure_and_k_point_eV": 2.42, "nearest_and_most_shifted_atoms": {"columns": "atom, x, y and z (Å from the defect's middle), Bader charge (e), and initial-state shift (eV; C 1s, Cl 2p, Sc 2p and Si 2p) from its own site in the perfect crystal, or for one of the defect's own atoms from its reference", "rows": ["Cl1 -0.003 -0.001 1.244 -0.90 -0.50", "Sc2 0.003 0.001 -1.244 +1.66 +1.09", "C3 -1.786 1.024 -1.245 -2.60 -0.26", "C4 -0.006 -2.061 -1.245 -2.60 -0.27", "C5 1.795 1.036 -1.244 -2.61 -0.26", "Si6 0.002 2.125 2.066 +2.70 +1.70", "Si7 1.843 -1.057 2.068 +2.70 +1.71", "Si8 -1.848 -1.066 2.064 +2.70 +1.70", "C9 0.000 0.001 -3.577 -2.63 +1.38", "Si10 1.658 0.958 -3.098 +2.70 +0.55", "Si11 -0.002 -1.910 -3.099 +2.70 +0.54", "Si12 -1.657 0.951 -3.100 +2.71 +0.53", "C13 1.551 -2.691 1.328 -2.73 +1.02", "C14 -1.559 2.690 1.327 -2.73 +1.02", "C15 -1.556 -2.700 1.324 -2.73 +1.02", "C16 -3.118 0.003 1.324 -2.73 +1.02", "C17 -1.558 -0.898 3.864 -2.72 +1.09", "C18 0.001 1.796 3.865 -2.72 +1.09", "C19 1.556 -0.894 3.867 -2.72 +1.09", "Si20 -0.001 0.000 4.470 +2.74 +1.11"]}, "references": {"Cl_C(+3)": "One Cl lies on a 4-fold site of C, with 4 Si at 2.28 to 2.38 Å. The site of C that holds Cl is of kind 2 of 2, which has 4 Si at 1.89 Å in the perfect crystal.", "Sc_Si(-1)": "One Sc lies on a 4-fold site of Si, with 4 C at 2.11 to 2.14 Å. The site of Si that holds Sc is of kind 1 of 2, which has 4 C at 1.88 to 1.89 Å in the perfect crystal."}, "primitive_cell_Å": ["3.0779 0.0000 0.0000", "-1.5390 2.6655 0.0000", "0.0000 0.0000 10.0772"], "supercell_matrix": [[0, 4, 0], [2, -1, -1], [-5, -2, 0]], "nearest_image_Å": 12.3}, "run_times": ["r²SCAN relaxation in VASP, with core levels and a triplet's single point, 3 runs (160 atoms): 345 to 487 s each on 16 vCPUs (AMD EPYC, Intel Xeon).", "r²SCAN relaxation of the perfect cell in VASP, with core levels and Bader charges (160 atoms): 369 s on 16 vCPUs (AMD EPYC).", "r²SCAN single point in VASP, and its Bader charges in critic2, 4 runs (160 atoms): 173 to 294 s each on 16 vCPUs (AMD EPYC).", "r²SCAN single points without a core hole and with each, in VASP, from a semilocal warm-up, 4 runs (160 atoms): 379 to 1,034 s each on 16 vCPUs (AMD EPYC).", "HSE06 single point without a core hole, in VASP, from a semilocal warm-up, 4 runs (160 atoms): 411 to 722 s each on 16 vCPUs (AMD EPYC).", "HSE06 single point with a core hole, in VASP, from a semilocal warm-up, 7 runs (160 atoms): 411 to 755 s each on 16 vCPUs (AMD EPYC, Intel Xeon).", "PBEsol single points without a core hole and with each, in VASP, from a semilocal warm-up, 4 runs (160 atoms): 153 to 351 s each on 16 vCPUs (AMD EPYC).", "PBEsol single point without a core hole, in VASP, from a semilocal warm-up (160 atoms): 72 s on 16 vCPUs (AMD EPYC)."]}